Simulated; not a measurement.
{"material": "amorphous Ga₂O₃ on InP", "family": "amorphous insulators on silicon, germanium and other cubic channels", "design": {"channel": "InP", "host": "Ga", "guest": null, "share": 0.4, "nitrogen": 0}, "what": "one periodic stack of amorphous Ga₂O₃ and InP(001), with two interfaces", "formula": "Ga68In48O114P40", "method": "A stack is periodic, with two abrupt interfaces on InP(001), and has no native oxide, interlayer, hydrogen or fixed charge. Both of the channel's faces end in In. The insulator has just enough extra anions to take the electrons of the faces' cut bonds. The insulator was melted and quenched between the faces by the learned potential PET-MAD, with every mass set to 25 u, under restraints that keep the channel whole, its back bonds free of anions, the anions apart and the film unpolarised. Then r²SCAN relaxed it for up to about eight steps at one k-point, with the channel's inner planes held, and lined up the two sides by the potentials at their atoms. The insulator's edges are medians over 6 cells of the glass alone, which PET-MAD quenched and r²SCAN relaxed. They are from PBE0 with 1/ε∞ of exact exchange, in one snapshot of PET-MAD's zero-point and 300 K vibrations. The channel's edges are HSE06's at r²SCAN's lattice, with the valence edge raised as spin–orbit coupling raises r²SCAN's. The code is our DFT code, but for the channel's lattice and spin–orbit shift and the glass's ε∞, which are VASP's.", "check_against_measurements": {"summary": "This method failed its check, against internal photoemission from one group on 12 channels and photoemission from seven groups on silicon. Between channels, a change in the insulator's conduction edge over the channel's valence edge was 0.68 eV off (root mean square), where 0.5 was allowed and predicting no change gives 0.70. A change of insulator was 0.69 eV off for electrons, against 0.64, and 0.87 for holes, against 0.92. Without silica, both were about twice as far off as predicting no change. Against internal photoemission, the conduction edges of insulators other than silica lay 0.5 eV too low on silicon, on average, and 0.5 eV too high on germanium. Barriers for holes were 0.7 eV too high on average, and Al₂O₃'s and HfO₂'s on silicon 0.9 to 2.3 eV too high. Nine of the alloy channels weren't compared, SiGe among them. The channel's gap, which the barrier for electrons subtracts, is unchecked, as are the density, the permittivity and the bonds.", "properties": {}}, "caveats": ["The potential feels no long-range field, and it sets where the ions near the interface end up, and so the interface's dipole. Melting eight pairs again in r²SCAN moved their mean barriers by up to 0.7 eV, and the standard errors leave that out.", "A stack has a gap if r²SCAN gives it over 0.3 eV at its one k-point. The others are averaged in, and the mean is unsound if they are the majority.", "By our own rule, a cell is partly crystallised if its cations' strongest Bragg peak is over half a perfect crystal's. Glassy ones have 0.15 to 0.4 of it, and some lie between.", "The hybrid's gaps of these glasses can miss those of real films by about 2 eV either way. Silica's is 9.9 eV against a measured 8.9 (Afanas'ev and Stesmans, 2000)."], "this_stack": {"electron_barrier_ev": 0.685, "hole_barrier_ev": 2.671, "r2scan_gap_at_one_k_point_ev": 1.502}, "mean_of_all_stacks": {"electron_barrier_ev": 0.389, "hole_barrier_ev": 2.968, "percent_with_a_gap": 100.0}, "partly_crystallised": false, "strongest_bragg_peak_of_the_cations": 0.215, "mean_atom_of_the_channel_faces": {"bonds_to_insulator_anions": 2.375, "bonds_to_insulator_cations": 0.438, "bonds_along_the_face": 0.0, "share_with_under_four_bonds": 0.0}, "largest_force_left_ev_angstrom": 0.056, "quench_ps": 14.4, "structure_from_learned_potential": {"lattice_angstrom": [[11.81, 0.0, 0.0], [0.0, 11.81, 0.0], [0.0, 0.0, 34.015]], "sites_fractional": [["In", 0.0018, 0.0251, 0.4327], ["In", 0.245, 0.248, 0.443], ["In", 0.042, 0.5208, 0.4378], ["In", 0.258, 0.7746, 0.4353], ["In", 0.498, 0.0035, 0.4285], ["In", 0.7272, 0.2239, 0.4391], ["In", 0.5139, 0.5177, 0.4318], ["In", 0.7349, 0.7455, 0.4317], ["P", 0.1364, 0.3789, 0.3924], ["P", 0.368, 0.135, 0.3921], ["P", 0.1208, 0.8864, 0.3921], ["P", 0.3745, 0.6351, 0.3919], ["P", 0.6242, 0.372, 0.3909], ["P", 0.8647, 0.1326, 0.3893], ["P", 0.6283, 0.8795, 0.3881], ["P", 0.8826, 0.6242, 0.3954], ["In", 0.0029, 0.2568, 0.3492], ["In", 0.2502, 0.0041, 0.3478], ["In", 0.0001, 0.7519, 0.3491], ["In", 0.2544, 0.5047, 0.348], ["In", 0.4986, 0.2529, 0.3474], ["In", 0.7535, 0.003, 0.3456], ["In", 0.5005, 0.7504, 0.3467], ["In", 0.7534, 0.5004, 0.3491], ["P", 0.125, 0.125, 0.3038], ["P", 0.375, 0.375, 0.3038], ["P", 0.125, 0.625, 0.3038], ["P", 0.375, 0.875, 0.3038], ["P", 0.625, 0.125, 0.3038], ["P", 0.875, 0.375, 0.3038], ["P", 0.625, 0.625, 0.3038], ["P", 0.875, 0.875, 0.3038], ["In", 0.0, 0.0, 0.2604], ["In", 0.25, 0.25, 0.2604], ["In", 0.0, 0.5, 0.2604], ["In", 0.25, 0.75, 0.2604], ["In", 0.5, 0.0, 0.2604], ["In", 0.75, 0.25, 0.2604], ["In", 0.5, 0.5, 0.2604], ["In", 0.75, 0.75, 0.2604], ["P", 0.125, 0.375, 0.217], ["P", 0.375, 0.125, 0.217], ["P", 0.125, 0.875, 0.217], ["P", 0.375, 0.625, 0.217], ["P", 0.625, 0.375, 0.217], ["P", 0.875, 0.125, 0.217], ["P", 0.625, 0.875, 0.217], ["P", 0.875, 0.625, 0.217], ["In", 0.0, 0.25, 0.1736], ["In", 0.25, 0.0, 0.1736], ["In", 0.0, 0.75, 0.1736], ["In", 0.25, 0.5, 0.1736], ["In", 0.5, 0.25, 0.1736], ["In", 0.75, 0.0, 0.1736], ["In", 0.5, 0.75, 0.1736], ["In", 0.75, 0.5, 0.1736], ["P", 0.125, 0.125, 0.1302], ["P", 0.375, 0.375, 0.1302], ["P", 0.125, 0.625, 0.1302], ["P", 0.375, 0.875, 0.1302], ["P", 0.625, 0.125, 0.1302], ["P", 0.875, 0.375, 0.1302], ["P", 0.625, 0.625, 0.1302], ["P", 0.875, 0.875, 0.1302], ["In", 0.007, 0.9971, 0.085], ["In", 0.2498, 0.2427, 0.0852], ["In", 0.0001, 0.4995, 0.0864], ["In", 0.257, 0.7493, 0.0864], ["In", 0.5184, 0.9939, 0.0813], ["In", 0.7492, 0.2455, 0.0869], ["In", 0.5024, 0.4986, 0.088], ["In", 0.7483, 0.7572, 0.0845], ["P", 0.1093, 0.3611, 0.0417], ["P", 0.3792, 0.1236, 0.0393], ["P", 0.1366, 0.8694, 0.042], ["P", 0.3949, 0.6319, 0.0428], ["P", 0.6138, 0.3642, 0.0464], ["P", 0.8773, 0.1241, 0.0424], ["P", 0.6356, 0.8647, 0.0336], ["P", 0.8858, 0.6332, 0.0411], ["In", 0.9437, 0.2782, 0.9951], ["In", 0.2855, 0.9687, 0.9981], ["In", 0.0339, 0.7324, 0.9943], ["In", 0.2527, 0.4962, 0.0162], ["In", 0.4652, 0.2725, 0.9937], ["In", 0.8019, 0.9662, 0.9955], ["In", 0.4816, 0.6458, 0.9709], ["In", 0.7416, 0.5038, 0.0124], ["O", 0.0073, 0.2029, 0.9435], ["Ga", 0.3519, 0.4794, 0.6142], ["O", 0.3856, 0.4334, 0.9776], ["O", 0.7299, 0.6039, 0.6324], ["O", 0.2681, 0.9438, 0.8364], ["O", 0.737, 0.7813, 0.4951], ["Ga", 0.6726, 0.6389, 0.5087], ["O", 0.0097, 0.1319, 0.5297], ["O", 0.3289, 0.6818, 0.8404], ["O", 0.5245, 0.2902, 0.8123], ["Ga", 0.1359, 0.4065, 0.7486], ["O", 0.9073, 0.6627, 0.7908], ["O", 0.0822, 0.0344, 0.6005], ["Ga", 0.1293, 0.7131, 0.5108], ["Ga", 0.3472, 0.0537, 0.571], ["Ga", 0.8748, 0.0604, 0.5237], ["O", 0.0232, 0.4725, 0.8511], ["Ga", 0.5815, 0.1017, 0.5171], ["Ga", 0.2589, 0.6525, 0.7892], ["Ga", 0.5178, 0.3413, 0.5026], ["O", 0.4866, 0.8146, 0.8035], ["O", 0.1482, 0.5443, 0.7807], ["Ga", 0.3771, 0.8377, 0.8425], ["Ga", 0.878, 0.2888, 0.7525], ["O", 0.9692, 0.7106, 0.5014], ["Ga", 0.952, 0.561, 0.5232], ["Ga", 0.1071, 0.5994, 0.5864], ["O", 0.374, 0.8448, 0.9699], ["Ga", 0.0256, 0.3382, 0.6693], ["Ga", 0.0011, 0.5308, 0.8032], ["O", 0.7462, 0.0985, 0.689], ["Ga", 0.601, 0.0568, 0.7061], ["O", 0.3828, 0.3316, 0.6392], ["Ga", 0.5933, 0.6139, 0.6071], ["Ga", 0.1646, 0.9244, 0.7976], ["Ga", 0.3213, 0.3967, 0.9294], ["O", 0.5488, 0.0305, 0.8113], ["Ga", 0.3662, 0.8755, 0.5103], ["O", 0.583, 0.7705, 0.9455], ["O", 0.5171, 0.9792, 0.6684], ["Ga", 0.6239, 0.8876, 0.7863], ["O", 0.7832, 0.3536, 0.5566], ["Ga", 0.6751, 0.4136, 0.7189], ["Ga", 0.9112, 0.3569, 0.589], ["O", 0.6295, 0.108, 0.8786], ["O", 0.5241, 0.1679, 0.7314], ["O", 0.5143, 0.7562, 0.6196], ["O", 0.6552, 0.7176, 0.7775], ["Ga", 0.0736, 0.9126, 0.9356], ["Ga", 0.2376, 0.1702, 0.833], ["O", 0.9872, 0.8781, 0.6395], ["O", 0.3551, 0.6213, 0.5837], ["O", 0.516, 0.4854, 0.6216], ["Ga", 0.0288, 0.8864, 0.5856], ["Ga", 0.681, 0.3975, 0.9397], ["Ga", 0.7979, 0.3853, 0.5028], ["O", 0.7863, 0.093, 0.9478], ["O", 0.0154, 0.0032, 0.8971], ["O", 0.7953, 0.5448, 0.5099], ["Ga", 0.7662, 0.6102, 0.7748], ["O", 0.8968, 0.2872, 0.6971], ["O", 0.1333, 0.241, 0.741], ["O", 0.9506, 0.8862, 0.9708], ["O", 0.6967, 0.4083, 0.888], ["Ga", 0.4885, 0.0548, 0.8623], ["O", 0.6211, 0.6334, 0.4571], ["O", 0.3197, 0.8974, 0.5683], ["O", 0.711, 0.9015, 0.8992], ["O", 0.492, 0.5261, 0.8182], ["Ga", 0.5102, 0.6625, 0.7896], ["Ga", 0.4015, 0.7697, 0.5811], ["O", 0.1803, 0.0239, 0.9504], ["O", 0.9248, 0.4233, 0.6383], ["Ga", 0.7081, 0.2224, 0.575], ["O", 0.3697, 0.8567, 0.699], ["O", 0.1156, 0.763, 0.9327], ["O", 0.6101, 0.101, 0.4637], ["Ga", 0.4276, 0.5694, 0.5369], ["O", 0.0475, 0.637, 0.6368], ["Ga", 0.1638, 0.172, 0.9299], ["O", 0.6675, 0.3467, 0.6719], ["O", 0.2863, 0.2532, 0.9469], ["Ga", 0.6798, 0.7516, 0.9022], ["O", 0.2982, 0.3827, 0.7416], ["Ga", 0.5433, 0.3348, 0.6357], ["O", 0.2177, 0.832, 0.4942], ["Ga", 0.3515, 0.0029, 0.6718], ["O", 0.3142, 0.148, 0.6935], ["O", 0.3649, 0.4203, 0.5574], ["Ga", 0.7104, 0.5477, 0.8674], ["Ga", 0.8939, 0.8317, 0.7902], ["O", 0.8586, 0.2402, 0.4846], ["Ga", 0.2076, 0.6324, 0.9304], ["O", 0.7951, 0.658, 0.8894], ["O", 0.1539, 0.5998, 0.9803], ["O", 0.3373, 0.1572, 0.7854], ["O", 0.0431, 0.319, 0.5653], ["Ga", 0.8933, 0.5768, 0.6312], ["Ga", 0.1409, 0.3864, 0.8659], ["O", 0.4545, 0.9134, 0.8837], ["O", 0.1024, 0.4513, 0.6968], ["O", 0.1997, 0.9461, 0.6706], ["O", 0.4335, 0.7397, 0.5271], ["Ga", 0.6357, 0.1239, 0.9329], ["Ga", 0.0108, 0.7573, 0.6715], ["O", 0.9843, 0.0646, 0.6958], ["O", 0.9073, 0.1323, 0.7627], ["O", 0.3645, 0.6286, 0.9217], ["Ga", 0.8391, 0.0184, 0.7257], ["O", 0.4665, 0.4891, 0.4913], ["O", 0.0867, 0.1644, 0.4534], ["Ga", 0.0673, 0.0127, 0.6551], ["O", 0.763, 0.9029, 0.8151], ["Ga", 0.2794, 0.2184, 0.6455], ["Ga", 0.0584, 0.1027, 0.7437], ["Ga", 0.7283, 0.6618, 0.6853], ["Ga", 0.2928, 0.2237, 0.7395], ["O", 0.1099, 0.0962, 0.8124], ["O", 0.5274, 0.0386, 0.9551], ["O", 0.8436, 0.2197, 0.612], ["Ga", 0.2185, 0.847, 0.7175], ["O", 0.3999, 0.8861, 0.457], ["O", 0.4212, 0.4243, 0.887], ["O", 0.3842, 0.6273, 0.7574], ["O", 0.753, 0.55, 0.7242], ["O", 0.0127, 0.8957, 0.818], ["Ga", 0.4076, 0.3213, 0.8468], ["O", 0.6173, 0.2112, 0.6184], ["Ga", 0.7376, 0.9972, 0.8595], ["O", 0.5651, 0.242, 0.5413], ["O", 0.5874, 0.5985, 0.5525], ["Ga", 0.4352, 0.5822, 0.8708], ["O", 0.3352, 0.5493, 0.6774], ["O", 0.3452, 0.0868, 0.6233], ["Ga", 0.9977, 0.0355, 0.8433], ["O", 0.2122, 0.7905, 0.7718], ["O", 0.1228, 0.2353, 0.6422], ["O", 0.8974, 0.878, 0.7393], ["O", 0.1525, 0.6425, 0.4583], ["O", 0.5389, 0.4543, 0.7419], ["Ga", 0.0233, 0.2614, 0.4951], ["O", 0.195, 0.474, 0.9094], ["O", 0.2492, 0.178, 0.5591], ["O", 0.1409, 0.7184, 0.6978], ["O", 0.7288, 0.0921, 0.5418], ["Ga", 0.2861, 0.3114, 0.5297], ["O", 0.5993, 0.728, 0.6971], ["O", 0.1046, 0.7612, 0.5683], ["Ga", 0.5981, 0.4186, 0.7952], ["Ga", 0.4901, 0.8967, 0.9392], ["O", 0.6738, 0.9632, 0.7419], ["O", 0.7281, 0.3309, 0.7607], ["O", 0.8918, 0.9667, 0.478], ["O", 0.1957, 0.502, 0.6188], ["O", 0.4511, 0.0208, 0.5294], ["O", 0.119, 0.568, 0.5332], ["O", 0.6594, 0.3554, 0.4775], ["O", 0.5924, 0.2681, 0.9501], ["O", 0.7227, 0.5063, 0.8127], ["O", 0.9623, 0.4327, 0.4874], ["O", 0.939, 0.5484, 0.5779], ["O", 0.8614, 0.1004, 0.8609], ["O", 0.3797, 0.1677, 0.8628], ["O", 0.3851, 0.2655, 0.4876], ["Ga", 0.092, 0.1747, 0.5759], ["Ga", 0.4984, 0.1539, 0.783], ["Ga", 0.9085, 0.1112, 0.915], ["O", 0.1588, 0.9815, 0.7469], ["O", 0.6259, 0.529, 0.9658], ["Ga", 0.3928, 0.5001, 0.7247], ["Ga", 0.5045, 0.8193, 0.6723], ["O", 0.9806, 0.4025, 0.7693], ["O", 0.5777, 0.6474, 0.8746], ["O", 0.1411, 0.2247, 0.8786], ["O", 0.8788, 0.6795, 0.6767], ["Ga", 0.779, 0.2303, 0.6613], ["O", 0.8146, 0.3824, 0.9728], ["Ga", 0.178, 0.5701, 0.6701], ["O", 0.2565, 0.3388, 0.8299], ["O", 0.1705, 0.327, 0.4941], ["O", 0.906, 0.9173, 0.5529], ["Ga", 0.8783, 0.8324, 0.5081]]}, "structure_after_r2scan": {"lattice_angstrom": [[11.81, 0.0, 0.0], [0.0, 11.81, 0.0], [0.0, 0.0, 34.015]], "sites_fractional": [["In", 0.9927, 0.0172, 0.4314], ["In", 0.2389, 0.2434, 0.4419], ["In", 0.0362, 0.518, 0.4382], ["In", 0.2531, 0.7699, 0.4363], ["In", 0.4928, 0.9972, 0.4282], ["In", 0.7179, 0.22, 0.438], ["In", 0.5094, 0.5138, 0.432], ["In", 0.7294, 0.7416, 0.4333], ["P", 0.1329, 0.3774, 0.3926], ["P", 0.3651, 0.1313, 0.3921], ["P", 0.1183, 0.8818, 0.3924], ["P", 0.3713, 0.633, 0.3925], ["P", 0.6206, 0.3705, 0.3908], ["P", 0.859, 0.1298, 0.389], ["P", 0.626, 0.8754, 0.3887], ["P", 0.8785, 0.6233, 0.3964], ["In", 0.0004, 0.2536, 0.3493], ["In", 0.2474, 0.0008, 0.3477], ["In", 0.9975, 0.7487, 0.349], ["In", 0.2523, 0.5026, 0.348], ["In", 0.4962, 0.2497, 0.347], ["In", 0.7501, 0.9993, 0.3453], ["In", 0.498, 0.7475, 0.3468], ["In", 0.7515, 0.499, 0.3491], ["P", 0.125, 0.125, 0.3038], ["P", 0.375, 0.375, 0.3038], ["P", 0.125, 0.625, 0.3038], ["P", 0.375, 0.875, 0.3038], ["P", 0.625, 0.125, 0.3038], ["P", 0.875, 0.375, 0.3038], ["P", 0.625, 0.625, 0.3038], ["P", 0.875, 0.875, 0.3038], ["In", 0.0, 0.0, 0.2604], ["In", 0.25, 0.25, 0.2604], ["In", 0.0, 0.5, 0.2604], ["In", 0.25, 0.75, 0.2604], ["In", 0.5, 0.0, 0.2604], ["In", 0.75, 0.25, 0.2604], ["In", 0.5, 0.5, 0.2604], ["In", 0.75, 0.75, 0.2604], ["P", 0.125, 0.375, 0.217], ["P", 0.375, 0.125, 0.217], ["P", 0.125, 0.875, 0.217], ["P", 0.375, 0.625, 0.217], ["P", 0.625, 0.375, 0.217], ["P", 0.875, 0.125, 0.217], ["P", 0.625, 0.875, 0.217], ["P", 0.875, 0.625, 0.217], ["In", 0.0, 0.25, 0.1736], ["In", 0.25, 0.0, 0.1736], ["In", 0.0, 0.75, 0.1736], ["In", 0.25, 0.5, 0.1736], ["In", 0.5, 0.25, 0.1736], ["In", 0.75, 0.0, 0.1736], ["In", 0.5, 0.75, 0.1736], ["In", 0.75, 0.5, 0.1736], ["P", 0.125, 0.125, 0.1302], ["P", 0.375, 0.375, 0.1302], ["P", 0.125, 0.625, 0.1302], ["P", 0.375, 0.875, 0.1302], ["P", 0.625, 0.125, 0.1302], ["P", 0.875, 0.375, 0.1302], ["P", 0.625, 0.625, 0.1302], ["P", 0.875, 0.875, 0.1302], ["In", 0.007, 0.996, 0.0856], ["In", 0.2509, 0.2411, 0.0856], ["In", 0.0004, 0.498, 0.0867], ["In", 0.2559, 0.7499, 0.0864], ["In", 0.5177, 0.992, 0.0817], ["In", 0.7521, 0.2423, 0.0877], ["In", 0.5013, 0.5, 0.0888], ["In", 0.7471, 0.7565, 0.0847], ["P", 0.1064, 0.3555, 0.0422], ["P", 0.38, 0.1237, 0.0396], ["P", 0.1353, 0.8697, 0.0421], ["P", 0.3943, 0.6308, 0.0427], ["P", 0.6179, 0.3663, 0.0482], ["P", 0.8743, 0.1181, 0.0427], ["P", 0.6296, 0.8591, 0.0337], ["P", 0.885, 0.6313, 0.0414], ["In", 0.9417, 0.272, 0.9963], ["In", 0.2834, 0.971, 0.9982], ["In", 0.0335, 0.7283, 0.9959], ["In", 0.2497, 0.4929, 0.0186], ["In", 0.4746, 0.278, 0.9986], ["In", 0.7973, 0.9579, 0.9972], ["In", 0.4752, 0.6194, 0.9707], ["In", 0.7442, 0.5011, 0.0111], ["O", 0.9959, 0.1933, 0.9445], ["Ga", 0.3406, 0.4653, 0.6108], ["O", 0.3825, 0.4302, 0.978], ["O", 0.7179, 0.5882, 0.6338], ["O", 0.2557, 0.9288, 0.8385], ["O", 0.7328, 0.7731, 0.4972], ["Ga", 0.6682, 0.6306, 0.5098], ["O", 0.9999, 0.1287, 0.5272], ["O", 0.3163, 0.6677, 0.8421], ["O", 0.5129, 0.2773, 0.8142], ["Ga", 0.1229, 0.3972, 0.7502], ["O", 0.8937, 0.6514, 0.7925], ["O", 0.0735, 0.027, 0.6005], ["Ga", 0.1255, 0.7028, 0.5117], ["Ga", 0.3436, 0.0448, 0.5727], ["Ga", 0.867, 0.0505, 0.5236], ["O", 0.0116, 0.4616, 0.8523], ["Ga", 0.5757, 0.0943, 0.5168], ["Ga", 0.2467, 0.6424, 0.7909], ["Ga", 0.5104, 0.3342, 0.5027], ["O", 0.4747, 0.8006, 0.8061], ["O", 0.1351, 0.5349, 0.7821], ["Ga", 0.3643, 0.8233, 0.8448], ["Ga", 0.8652, 0.2784, 0.7547], ["O", 0.9652, 0.7009, 0.5019], ["Ga", 0.9459, 0.5511, 0.5243], ["Ga", 0.097, 0.5917, 0.5877], ["O", 0.3564, 0.8377, 0.9704], ["Ga", 0.0134, 0.328, 0.672], ["Ga", 0.9882, 0.5208, 0.8048], ["O", 0.7333, 0.0867, 0.6913], ["Ga", 0.5886, 0.0446, 0.7085], ["O", 0.3685, 0.3211, 0.6384], ["Ga", 0.5824, 0.6025, 0.6081], ["Ga", 0.1523, 0.9136, 0.7995], ["Ga", 0.3101, 0.3878, 0.9314], ["O", 0.5317, 0.0164, 0.813], ["Ga", 0.3618, 0.8693, 0.5111], ["O", 0.5701, 0.7528, 0.9471], ["O", 0.5057, 0.9688, 0.6702], ["Ga", 0.6102, 0.8755, 0.7887], ["O", 0.7819, 0.3377, 0.5572], ["Ga", 0.6622, 0.4028, 0.72], ["Ga", 0.9038, 0.3346, 0.5921], ["O", 0.6165, 0.0899, 0.8808], ["O", 0.5158, 0.1572, 0.7341], ["O", 0.5032, 0.744, 0.6211], ["O", 0.6425, 0.7054, 0.7787], ["Ga", 0.0687, 0.9052, 0.9371], ["Ga", 0.2247, 0.1617, 0.8349], ["O", 0.9811, 0.8714, 0.6403], ["O", 0.3469, 0.611, 0.5822], ["O", 0.5033, 0.4743, 0.6216], ["Ga", 0.0229, 0.8774, 0.5869], ["Ga", 0.6805, 0.3816, 0.9401], ["Ga", 0.7908, 0.3759, 0.5037], ["O", 0.7761, 0.0805, 0.949], ["O", 0.0082, 0.9948, 0.8987], ["O", 0.7891, 0.5343, 0.5117], ["Ga", 0.7533, 0.5985, 0.7758], ["O", 0.8826, 0.2782, 0.6993], ["O", 0.1199, 0.2305, 0.7433], ["O", 0.9466, 0.8809, 0.9725], ["O", 0.6894, 0.3923, 0.8881], ["Ga", 0.4746, 0.0401, 0.8644], ["O", 0.6173, 0.627, 0.4582], ["O", 0.3151, 0.8892, 0.5698], ["O", 0.7064, 0.8839, 0.9024], ["O", 0.4814, 0.5124, 0.8198], ["Ga", 0.4989, 0.6494, 0.7918], ["Ga", 0.3939, 0.7595, 0.5815], ["O", 0.1731, 0.0188, 0.9511], ["O", 0.9146, 0.4122, 0.6394], ["Ga", 0.697, 0.2119, 0.576], ["O", 0.3573, 0.8461, 0.7001], ["O", 0.1081, 0.7551, 0.9332], ["O", 0.6035, 0.0955, 0.4637], ["Ga", 0.4226, 0.5641, 0.536], ["O", 0.0391, 0.6252, 0.639], ["Ga", 0.1511, 0.1649, 0.9309], ["O", 0.6529, 0.3338, 0.6733], ["O", 0.2679, 0.2491, 0.9491], ["Ga", 0.6697, 0.7353, 0.9047], ["O", 0.2848, 0.3719, 0.7438], ["Ga", 0.5294, 0.3241, 0.6364], ["O", 0.2136, 0.8231, 0.4961], ["Ga", 0.341, 0.9943, 0.6735], ["O", 0.3097, 0.1401, 0.6959], ["O", 0.3569, 0.4094, 0.5565], ["Ga", 0.701, 0.533, 0.8684], ["Ga", 0.8799, 0.8198, 0.7928], ["O", 0.8501, 0.2346, 0.4826], ["Ga", 0.2002, 0.6255, 0.9314], ["O", 0.7855, 0.6425, 0.891], ["O", 0.1518, 0.5942, 0.9819], ["O", 0.3237, 0.1459, 0.7872], ["O", 0.0424, 0.3057, 0.5731], ["Ga", 0.8835, 0.5659, 0.6318], ["Ga", 0.1306, 0.3784, 0.8677], ["O", 0.4441, 0.8977, 0.8854], ["O", 0.0903, 0.4424, 0.6985], ["O", 0.1883, 0.9425, 0.6726], ["O", 0.4301, 0.7337, 0.5276], ["Ga", 0.6245, 0.1086, 0.9351], ["Ga", 0.001, 0.7486, 0.6717], ["O", 0.9702, 0.0511, 0.6977], ["O", 0.8947, 0.1221, 0.7645], ["O", 0.3564, 0.6189, 0.922], ["Ga", 0.8267, 0.0068, 0.7279], ["O", 0.4593, 0.4825, 0.4912], ["O", 0.0793, 0.1589, 0.4499], ["Ga", 0.0574, 0.0108, 0.6558], ["O", 0.7486, 0.8889, 0.8179], ["Ga", 0.2668, 0.2087, 0.6484], ["Ga", 0.0451, 0.0922, 0.7448], ["Ga", 0.7176, 0.6508, 0.6858], ["Ga", 0.2788, 0.2133, 0.7416], ["O", 0.099, 0.0835, 0.8148], ["O", 0.517, 0.0217, 0.9567], ["O", 0.8289, 0.2047, 0.6147], ["Ga", 0.2059, 0.8391, 0.7189], ["O", 0.393, 0.8829, 0.4577], ["O", 0.411, 0.4114, 0.889], ["O", 0.3728, 0.6158, 0.76], ["O", 0.7413, 0.5393, 0.7249], ["O", 0.0, 0.8837, 0.8197], ["Ga", 0.3969, 0.309, 0.8489], ["O", 0.6023, 0.2012, 0.6183], ["Ga", 0.7266, 0.9812, 0.8628], ["O", 0.5583, 0.2341, 0.5412], ["O", 0.5809, 0.5896, 0.5533], ["Ga", 0.4251, 0.5685, 0.8721], ["O", 0.3229, 0.5409, 0.681], ["O", 0.3329, 0.0783, 0.6249], ["Ga", 0.9858, 0.023, 0.8452], ["O", 0.2014, 0.7805, 0.7733], ["O", 0.1106, 0.2179, 0.6503], ["O", 0.8833, 0.8673, 0.7422], ["O", 0.1506, 0.6352, 0.4593], ["O", 0.5268, 0.4424, 0.7436], ["Ga", 0.0133, 0.2529, 0.49], ["O", 0.186, 0.468, 0.9104], ["O", 0.2441, 0.1641, 0.5576], ["O", 0.1298, 0.7118, 0.6989], ["O", 0.722, 0.0832, 0.5421], ["Ga", 0.2792, 0.2996, 0.529], ["O", 0.5905, 0.72, 0.698], ["O", 0.0997, 0.7526, 0.57], ["Ga", 0.5875, 0.4045, 0.7965], ["Ga", 0.4776, 0.8795, 0.9412], ["O", 0.6603, 0.9508, 0.7443], ["O", 0.7151, 0.3207, 0.7622], ["O", 0.8862, 0.9572, 0.4781], ["O", 0.1887, 0.4951, 0.6197], ["O", 0.4466, 0.0132, 0.5306], ["O", 0.1121, 0.5584, 0.5345], ["O", 0.6518, 0.349, 0.4785], ["O", 0.5894, 0.255, 0.9519], ["O", 0.7113, 0.4943, 0.8137], ["O", 0.957, 0.4242, 0.4875], ["O", 0.9319, 0.5485, 0.5791], ["O", 0.8491, 0.0858, 0.863], ["O", 0.3671, 0.1551, 0.8647], ["O", 0.3785, 0.2593, 0.4869], ["Ga", 0.0874, 0.1595, 0.572], ["Ga", 0.4846, 0.1414, 0.7851], ["Ga", 0.8986, 0.0994, 0.9168], ["O", 0.1458, 0.9715, 0.7488], ["O", 0.6238, 0.5139, 0.9652], ["Ga", 0.3802, 0.4891, 0.7273], ["Ga", 0.4923, 0.8085, 0.6738], ["O", 0.9673, 0.3926, 0.7709], ["O", 0.5686, 0.632, 0.8761], ["O", 0.1282, 0.2174, 0.8796], ["O", 0.8665, 0.674, 0.6759], ["Ga", 0.766, 0.2185, 0.664], ["O", 0.813, 0.3744, 0.9731], ["Ga", 0.1689, 0.5598, 0.6715], ["O", 0.2467, 0.3294, 0.8318], ["O", 0.1611, 0.3143, 0.4946], ["O", 0.9025, 0.91, 0.5532], ["Ga", 0.8753, 0.8233, 0.5086]]}, "definitions": "The barrier for holes is the channel's valence edge less the insulator's, and that for electrons is the insulator's conduction edge less the channel's. By our own rule, the glass's valence edge passes over one filled level for every 20 anions, which in oxides usually puts it 0.2 to 0.7 eV under the highest, and with nitrogen can put it further. Its conduction edge passes over up to as many empty levels that are spread over fewer than ten atoms.", "run_times": ["r²SCAN and HSE06 on the channel's crystal in our DFT code (8 atoms): 28 s on 16 vCPUs (AMD EPYC).", "melt, quench and vibrations of the glass with PET-MAD, 6 runs (125 atoms): 2,142 to 2,286 s each on 4 vCPUs (AMD EPYC).", "r²SCAN relaxation of the glass in our DFT code, 6 runs (125 atoms): 135 to 645 s each on 16 vCPUs (AMD EPYC, Intel Xeon).", "levels of the glass in our DFT code, once with HSE06 and twice with dielectric-dependent PBE0, 6 runs (125 atoms): 434 to 827 s each on 16 vCPUs (AMD EPYC).", "melt and quench of the insulator on the channel with PET-MAD, 10 runs (270 atoms): 1,239 to 1,712 s each on 16 vCPUs (AMD EPYC).", "r²SCAN relaxation of the stack in our DFT code, 10 runs (270 atoms): 209 to 577 s each on 16 vCPUs (AMD EPYC, Intel Xeon)."]}